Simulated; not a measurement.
{"formula": "Ca4Pd2Pt", "space_group": "R-3m", "property": "orbital make-up of the electronic states", "method": {"name": "r²SCAN, with Löwdin's projections of the states", "program": "our DFT code", "known_error": "In our tests on 61 crystals, our DFT code and VASP agreed within 0.05 eV on a centre and 1 point on a share nine times in ten, but another choice of orbitals often changes a share by 10 to 60% of itself, and typically moves a centre by 0.1 eV, or by 0.3 for an early metal's d and 0.7 for a metal's p."}, "notes": ["Our DFT code projects the states on free atoms' orbitals, made orthogonal by Löwdin's method, and our own script averages over energy, so counts and shares are approximate.", "A shell's centre is the mean energy of the middle 80% of its filled states, over all its element's atoms, and its marks are the means around their 10% and 90% points. Its count includes its share of the bonds, so a formally empty shell has one too.", "Energies are from the Fermi level, and states are counted down to −12 eV. A shell may have gaps between its marks, so its centre is a mean and needn't be a level. Weight in a distant band can pull a mark far out, and the centre too.", "Densities of states are of both spins, and are converged to about 5%, except beside narrow peaks and in dips. Those at the Fermi level are averaged over about 0.1 eV, so beside a steep edge they take in its tail.", "The empty d shell of Ca is projected on for the shares, and not for the counts.", "The d shell of Ca is wide enough to take in part of the neighbours' states, so its weight at the Fermi level can be too high.", "These states are calculated without spin–orbit coupling, which would split Pt 5d."], "caution": "Some of these results are doubtful; see the notes after them.", "values": {"filled_shells": {"Pd 4d": {"electrons_per_atom": 9.7, "centre_eV": -2.88, "lower_mark_eV": -3.4, "upper_mark_eV": -2.3}, "Pt 5d": {"electrons_per_atom": 9.5, "centre_eV": -2.93, "lower_mark_eV": -3.6, "upper_mark_eV": -2.0}}, "states_at_the_fermi_level_per_eV_per_atom": 0.49, "mean_states_per_eV_per_atom_in_ranges_from_the_fermi_level": {"−1.5 to 0 eV": 0.31, "−0.3 to 0 eV": 0.37, "0 to 0.3 eV": 0.46, "0 to 1.5 eV": 0.56}, "shares_at_the_fermi_level_percent": {"Ca 3d": 47, "Pd 4d": 5, "Pt 5d": 4, "the rest": 44}, "states_at_the_fermi_level_per_eV_per_atom_of_its_element": {"Ca 3d": 0.4, "Pd 4d": 0.094, "Pt 5d": 0.12}}, "structure": {"cell": {"a": 4.937, "c": 24.362}, "sites": [["Ca", "6c", 0, 0, 0.1233], ["Ca", "6c", 0, 0, 0.3734], ["Pd", "6c", 0, 0, 0.2511], ["Pt", "3a", 0, 0, 0]], "relaxed_in": "r²SCAN", "starting_structure": "a calculated one from the Alexandria database"}, "ground_state": {"method": "r²SCAN", "program": "our DFT code", "energy_above_hull_meV_per_atom": 53, "magnetic_order": "none"}, "notes_on_the_results": {"notes": ["Within 1.5 eV of the Fermi level the density of states, per eV and atom and averaged over about 0.1 eV, is highest (0.76) at +0.65 eV. Within 1.5 eV of the Fermi level it is lowest (0.078) at −1.05 eV.", "The rest of the states lies in shells that aren't named, such as most elements' outer s, or in no orbital, as between the atoms. At the Fermi level it is so large that the named shells are a poor description. Most metals' empty p shells aren't projected on, so their neighbours' counts and shares take in part of that weight."]}, "run_times": {"this_property": ["Our DFT code, r²SCAN single point with density of states, 2 runs (7 atoms, 9×9×9 k-mesh, 16×16×16 k-mesh for the density of states): 26 to 27 s each on 16 vCPUs (AMD EPYC).", "Of these, the runs added for the analysis of the shells (methods run: r²SCAN) used 6.9 vCPU-minutes.", "Of these, the runs added for the analysis of the Fermi level (methods run: r²SCAN) used 7.2 vCPU-minutes.", "A calculation may also rest on runs that weren't added for it."]}}